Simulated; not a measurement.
{"step": "MoOBr2* → MoBr2* + O*", "face": "tetragonal MoSi₂(110)", "about": "Part of a network of reactions for the thermal atomic layer deposition of MoSi2 on itself. The slab was cut from the crystal at rev-vdW-DF2's lattice (a = 3.215, c = 7.867 Å), and is 6.8 Å thick, with its lowest 50% of atoms held and Mo and Si outermost. In rev-vdW-DF2 its surface energy is 8% above that of the lowest face that was tried, (112), at chemical potentials midway between those of the film's equilibria with its two neighbouring solids. In rev-vdW-DF2's tests of this slab with Cl, CO and an adatom, a finer k-mesh than the energies' moved an energy of adsorption by up to 0.005 eV (0.2%), a wider cell (where the site was the same) by 0.007 eV (0.3%), and more held layers by 0.04 eV (2.1%), where the percentages are of those energies' mean size. The film is taken to be this form of the crystal, though it may grow in another, or be amorphous.", "method": "Plane-wave PAW DFT in our DFT code. rev-vdW-DF2 made the structures and vibrations, from starts that learned potentials proposed, and r²SCAN+rVV10, optB88-vdW and RPBE are single points on those structures. optB88-vdW is close kin to rev-vdW-DF2, so their agreement shows little, and RPBE has no dispersion, so it binds large fragments too weakly. A star marks what is adsorbed. Each fragment is alone in its cell on a clean face, where a film that grows is crowded and rough. Energies are electronic, with no zero-point energy unless they say so. The slab is Mo28Si56, with its lowest 42 atoms held, in a cell of 1.25 nm² by 22.5 Å, with a dipole correction. Its k-mesh is 2×2 shifted for structures and 3×3 for energies, which are extrapolated from a Gaussian smearing of 0.2 eV. Each energy had a search for lower electronic states. rev-vdW-DF2's also tested for a magnet, and the other methods have spin only where it found one. Wavenumbers are with the slab held still, so by the reduced mass the stretch of a bond to one of its atoms is too low, by up to about half where that atom is much the lighter. Reactants and products are each at their lowest found, and apart, from runs that aren't among those timed here. Atoms count as bonded within 1.22 times the sum of their covalent radii plus 0.1 Å, and hollows of different stacking aren't told apart.", "search": "The learned potential PET-MAD began 18 scans and 40 guesses with the bonds half made, and refined the lowest, which it also tried at 24 other places. Another learned potential climbed from 32 copies of the lowest tops. DFT tried 2 of the lowest paths, and a lower one may exist. Moves between sites and conformers are taken to be faster than the step. One calculator jumped between all these structures, which is the likely cause of any warning on its trajectory's energy.", "known_errors": ["Against 15 barriers of small molecules on Ru, Rh, Ir and NiAl, derived from measurements (three are those of functionals that match molecular beams, one of them RPBE), the mean absolute error was 0.41 eV (46% of the mean size) in rev-vdW-DF2, 0.50 (55%) in r²SCAN+rVV10, 0.35 (39%) in optB88-vdW and 0.16 (18%) in RPBE. On average rev-vdW-DF2 put the 7 from the gas 0.56 eV (77%) too low, the 5 splittings on the surface 0.29 eV (31%) too low and the 3 recombinations 0.28 eV (22%) too high. In rev-vdW-DF2, 29 differences between them of over 0.2 eV (0.87 on average) were 58% off, and 86% had the right sign. So rev-vdW-DF2 missed our pass mark (0.2 eV and 25%, with differences under 50% off and 85% right in sign). RPBE met it. Trends between faces are barely tested. No measured case had a halogen, a precursor or a large ligand, or was on Mo or a silicide.", "In all 26 whole reactions that were checked against tabulated enthalpies (of metal halides, carbonyls and RuO₄), all four methods put the way from the gaseous precursor to the film too far uphill, by a mean 1.6 to 1.9 eV a molecule (47% to 57% of the mean size). Their spread doesn't show this error, and how it's shared among the steps is unknown.", "A random 162 steps were searched again on PET-MAD alone, about three times as hard and from another seed. In rev-vdW-DF2 its top was over 0.1 eV lower (about 14% of a typical barrier) in 24, and that much higher in 11. Only 10 of the lower ones were converged saddles that lead to the products, and those were at most 0.5 eV lower.", "As a test of the program alone, VASP made r²SCAN+rVV10 single points on the same structures for 1099 steps of smaller fragments without spin. Its barriers differed from our DFT code's by a mean 0.004 eV (0.6% of their mean size), and by at most 0.03."], "outcome": "The top is a saddle that was converged on DFT's forces, with a negative curvature along its mode. DFT relaxations from its two sides gave the structures before and after it. Those could stop at 0.05 eV/Å, so either may be a shelf and no true minimum.", "top_above_the_reactants_eV": {"rev-vdW-DF2": 0.95, "r²SCAN+rVV10": 0.94, "optB88-vdW": 0.96, "RPBE": 0.82, "range": "0.14 eV, 15% of their mean size (0.02 eV without RPBE)"}, "reaction_energy_eV": {"rev-vdW-DF2": 0.35, "r²SCAN+rVV10": 0.31, "optB88-vdW": 0.38, "RPBE": 0.18, "range": "0.20 eV, 66% of their mean size (0.07 eV without RPBE)", "signs": "agree"}, "rates": {"about": "By transition-state theory, at kT/h over the highest in free energy of the top and the two sides, with no tunnelling, diffusion or count of equivalent paths. Where two fragments meet, a constant is per site, and is to be multiplied by both coverages. The adsorbate's atoms vibrate harmonically on a rigid slab, with imaginary modes and those under 50 cm⁻¹ raised to that, which understates the entropy of what is loosely bound.", "°C": [200, 300, 400], "forward": {"rev-vdW-DF2_zero_point_change_to_the_top_eV": -0.03, "rev-vdW-DF2_prefactor_over_the_top_at_300_°C_per_s": "1.5e+13", "log10_rate_constant_per_s": {"rev-vdW-DF2": [3.4, 5.1, 6.4], "r²SCAN+rVV10": [3.5, 5.2, 6.4], "optB88-vdW": [3.3, 5.1, 6.3], "RPBE": [4.8, 6.3, 7.3], "range": [1.5, 1.2, 1.0], "range_without_RPBE": [0.2, 0.1, 0.1]}}, "backward": {"rev-vdW-DF2_zero_point_change_to_the_top_eV": -0.01, "rev-vdW-DF2_prefactor_over_the_top_at_300_°C_per_s": "4.5e+12", "log10_rate_constant_per_s": {"rev-vdW-DF2": [6.4, 7.5, 8.3], "r²SCAN+rVV10": [6.0, 7.2, 8.0], "optB88-vdW": [6.6, 7.7, 8.4], "RPBE": [6.0, 7.2, 8.0], "range": [0.6, 0.5, 0.4], "range_without_RPBE": [0.6, 0.5, 0.4]}}}, "in_rev-vdW-DF2": {"apart": {"MoOBr2*": "Mo to 2 Mo and 2 Si; Br to 1 Mo (×2); O to 1 Mo and 1 Si", "MoBr2*": "Mo to 2 Mo and 2 Si; Br to 1 Mo (×2)", "O*": "O to 1 Mo and 2 Si"}, "along_the_path": {"before": {"eV_against_the_top_on_the_structures_mesh": -0.93, "parting_Mo1–O4_Å": 2.05, "bonded": "Mo to 2 Mo and 2 Si; Br to 1 Mo (×2); O to 1 Mo and 1 Si"}, "top": {"eV_against_the_top_on_the_structures_mesh": 0.0, "parting_Mo1–O4_Å": 2.7, "bonded": "Mo to 2 Mo and 2 Si; Br to 1 Mo (×2); O to 1 Mo and 1 Si"}, "after": {"eV_against_the_top_on_the_structures_mesh": -0.18, "parting_Mo1–O4_Å": 3.41, "bonded": "Mo to 2 Mo and 2 Si; Br to 1 Mo (×2); O to 1 Mo and 1 Si"}}, "at_the_top": {"bonds_to_the_slab_Å": {"Mo1–Si(s)": [2.31, 2.4], "Mo1–Mo(s)": [2.9, 3.02], "Br2–Mo(s)": [2.72], "Br3–Mo(s)": [2.71], "O4–Si(s)": [1.71], "O4–Mo(s)": [2.17]}, "own_bonds_Å": {"Mo1–Br2": 2.51, "Mo1–Br3": 2.53}, "bader_charge_e": -1.86, "bader_charges_e": {"Mo1": 0.46, "Br2": -0.48, "Br3": -0.48, "O4": -1.36}, "work_function_eV": {"clean": 4.45, "with_it": 4.65}, "d_band_centre_of_the_bonded_atoms_when_clean_eV": -0.11, "largest_move_of_a_slab_atom_Å": 0.34, "wavenumbers_cm-1": "57i 43 48 63 109 117 153 174 222 257 305 561", "structure_Å": "Mo1 0.00 0.00 1.80; Br2 2.07 -1.11 2.68; Br3 -1.52 1.82 2.66; O4 -2.39 -1.18 1.37; Si(s) -0.50 -1.00 -0.22; Si(s) 1.28 1.36 0.28; Mo(s) 2.03 -1.30 -0.03; Mo(s) -1.39 1.76 -0.05; Si(s) -3.12 -0.20 0.18; Mo(s) -2.29 -2.81 -0.06"}}, "run_times": ["a search for a fragment's poses with the learned potential PET-MAD (88 atoms): 759 s on 16 vCPUs (Intel Xeon).", "a search for a step's saddles with the learned potential PET-MAD (88 atoms): 794 s on 16 vCPUs (AMD EPYC).", "rev-vdW-DF2 search for a saddle and its ends in our DFT code, with the learned potential PET-MAD choosing the steps (88 atoms): 1,374 s on 16 vCPUs (AMD EPYC).", "rev-vdW-DF2 relaxation of a slab in our DFT code (84 atoms): 23 s on 16 vCPUs (AMD EPYC).", "rev-vdW-DF2 single point on a slab in our DFT code, with a search for lower electronic states, 3 runs (84 to 88 atoms): 35 to 428 s each on 16 vCPUs (AMD EPYC, Intel Xeon).", "r²SCAN+rVV10 single point on a slab in our DFT code, with a search for lower electronic states, 2 runs (84 to 88 atoms): 85 to 251 s each on 16 vCPUs (AMD EPYC, Intel Xeon).", "optB88-vdW single point on a slab in our DFT code, with a search for lower electronic states, 2 runs (84 to 88 atoms): 36 to 63 s each on 16 vCPUs (AMD EPYC, Intel Xeon).", "RPBE single point on a slab in our DFT code, with a search for lower electronic states, 2 runs (84 to 88 atoms): 40 to 101 s each on 16 vCPUs (Intel Xeon).", "searches for saddles and their ends with a learned potential, and not DFT (88 atoms): 16 s on one shared H100.", "rev-vdW-DF2 force constants of an adsorbate by finite differences in our DFT code (88 atoms): 1,037 s on 16 vCPUs (Intel Xeon)."]}